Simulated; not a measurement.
{"material": "amorphous SiO₂/largely crystalline HfO₂ with an oxide layer of 75% Na and 25% Sn", "family": "dipole layers between amorphous silica and largely crystalline hafnia", "design": {"dopant": "Sn", "codopant": "Na", "share": 75}, "added_cations_1e14_per_cm2": {"Na": 5.44, "Sn": 1.81}, "method": "Learned potentials made this structure. NEP89 quenched the two films, and PET-MAD relaxed them, and then, with every mass set to 25 u, melted the middle of the stack at 5000 K, held it at 3200 K for 4.5 ps, cooled it to 1400 K in 9 ps and then to 100 K, and relaxed it. r²SCAN at 500 eV (PAW, Γ point, dipole correction) then relaxed it for up to 12 steps, towards 0.12 eV/Å. Atoms tagged 0 stayed where the potentials put them, and those tagged 2 moved as one body. The undoped stacks' and crystalline oxides' values were calculated beforehand in the DFT code, with the same PAW files. A threshold shift is the vacuum step of a blank, which is the same stack with a layer of HfO₂, less this stack's.", "check_against_measurements": "This method missed its check: for six elements, differences between mean shifts were 0.32 V off, where 0.25 was allowed and predicting no change gives 0.44. That supports a large change's direction, and not its size. The other quantities are unchecked. No measured shift was compared for Na. No measured shift was compared for Sn.", "limits": "There is no silicon channel, gate metal or fixed charge, and the layer was put at the interface by hand. The potentials have no explicit long-range electrostatics. PET-MAD's energies favour large dipoles more than r²SCAN's do, so it probably exaggerates differences between layers. The slab's free faces can set its gap. The melt's height is fixed by an assumed volume for each oxide, which the added thickness mostly repeats.", "note": "This is one small glass. Its step scatters from glass to glass by 0.6 to 1.2 V, depending on the layer, so only the mean of many is a prediction. A state's shares are as the DFT code divides it among the atoms, and another division would give other shares.", "zero_of_the_shifts": "The blank only adds HfO₂ to HfO₂, which should shift nothing, yet its vacuum step lies 0.26 ± 0.05 V from that of the stack with no layer, for an unknown cause. So the zero of these shifts is unsure by about that much, and those from the blank were mostly more negative than the measured ones.", "threshold_shift_of_all_cells_V": {"mean": -1.238, "standard_error": 0.077, "cells": 121, "mean_from_the_stack_with_no_layer": -0.966}, "r2SCAN": {"vacuum_step_hafnia_less_silica_eV": -0.195, "slab_gap_eV": 3.417, "highest_filled_state_shares": {"O": 0.95, "Si": 0.0, "Hf": 0.01, "Sn": 0.02, "Na": 0.02}, "lowest_empty_state_shares": {"O": 0.57, "Si": 0.05, "Hf": 0.13, "Sn": 0.15, "Na": 0.1}, "threshold_shift_V": -1.035, "largest_force_left_eV_per_angstrom": 0.076, "dopants": {"Na": {"effective_coordination_number": 3.65, "oxygen_bond_angstrom": 2.336, "share_of_its_oxygens_on_Si": 0.42, "share_of_its_oxygens_on_Hf": 0.58}, "Sn": {"effective_coordination_number": 5.09, "oxygen_bond_angstrom": 2.046, "share_of_its_oxygens_on_Si": 0.18, "share_of_its_oxygens_on_Hf": 0.73}}, "Si_O_Si_bridges": 45, "oxygens_on_one_Si": 6, "O_O_bonds": 0}, "structure_from_the_learned_potentials": {"cell_angstrom": [10.5, 10.5, 29.0], "elements": "O Si O O Si Si O O O O O Si O Si O Si O O Si O O O O Si Si O Si O Si O Si O O O Si Si O O Si O O O Si O Si O Si Si Si O O O Si Si O O O Si O O O O O O O Si O O O O O O O O O Hf Hf O O O O O O O O Hf O O O O O O O Hf O O O O O O Hf Hf O O O O Hf O Hf Hf O O O Hf Hf O O O O Hf O O O Hf O Hf O O O Hf Hf Hf O Hf O Hf O Hf Hf Hf Hf O O Hf O O Sn Na Na O Na O O O Na O Sn Na Na", "tags": "100000110010011000101101101111001010101110010001001100001110001000001010212211122222122112221212211112211111122111121221112122222222221111221111111111111111111", "positions_angstrom": [[8.288, 9.493, 9.908], [5.124, 1.172, 6.503], [5.323, 3.706, 8.841], [8.865, 1.651, 6.206], [7.66, 2.62, 6.725], [10.136, 1.412, 7.176], [10.16, 8.881, 12.045], [3.998, 0.424, 10.653], [8.237, 4.099, 6.473], [4.528, 6.225, 8.847], [9.384, 6.619, 15.404], [8.641, 9.618, 8.333], [7.549, 8.554, 5.482], [4.662, 3.138, 13.083], [4.533, 3.319, 14.719], [0.167, 6.698, 8.867], [8.772, 8.165, 7.631], [3.753, 8.69, 9.308], [2.963, 10.078, 9.736], [9.89, 0.076, 8.055], [9.679, 3.643, 10.748], [5.055, 1.51, 12.877], [0.75, 8.021, 8.071], [9.468, 7.45, 11.686], [10.458, 0.366, 14.642], [2.434, 0.303, 8.367], [7.119, 8.872, 10.849], [7.877, 7.801, 11.801], [2.32, 3.73, 11.196], [3.338, 4.528, 10.259], [5.025, 7.752, 8.892], [9.002, 6.321, 5.663], [6.218, 1.755, 10.531], [10.246, 2.674, 8.205], [0.358, 10.324, 11.589], [6.013, 2.256, 9.038], [0.456, 0.484, 13.067], [3.163, 4.462, 7.444], [10.462, 2.466, 9.919], [1.241, 4.832, 11.722], [6.258, 9.93, 11.699], [3.552, 1.296, 6.123], [1.809, 5.321, 7.142], [10.354, 9.344, 15.231], [9.44, 5.14, 6.691], [1.423, 5.681, 8.695], [2.34, 0.419, 6.757], [10.167, 4.463, 12.142], [8.935, 7.883, 6.023], [7.305, 10.165, 7.609], [1.715, 9.797, 10.784], [10.083, 3.659, 13.471], [4.047, 4.688, 8.836], [1.264, 8.144, 6.522], [5.156, 1.198, 8.141], [0.493, 4.634, 6.421], [6.156, 7.912, 10.0], [5.349, 0.773, 11.48], [10.176, 0.965, 10.599], [9.471, 5.82, 8.169], [0.996, 1.225, 6.351], [10.416, 8.448, 5.618], [9.434, 5.956, 12.32], [2.024, 6.709, 6.275], [6.22, 2.295, 6.013], [6.49, 9.203, 6.56], [7.465, 2.416, 8.329], [5.609, 8.139, 7.416], [10.265, 7.157, 10.309], [2.268, 9.375, 6.235], [1.56, 2.643, 10.261], [5.518, 10.246, 5.826], [4.54, 5.005, 23.468], [5.719, 5.046, 19.851], [7.024, 10.254, 21.701], [8.499, 3.254, 23.088], [9.946, 10.235, 19.313], [6.087, 8.398, 19.902], [3.172, 1.795, 18.011], [1.774, 3.251, 21.702], [4.542, 8.503, 23.465], [7.021, 3.255, 21.705], [9.747, 3.263, 21.5], [4.542, 1.504, 23.466], [3.067, 5.053, 16.414], [5.909, 5.005, 21.995], [4.5, 10.256, 21.508], [5.232, 3.548, 17.626], [4.28, 8.991, 18.266], [1.774, 6.751, 21.704], [2.1, 1.499, 23.516], [9.794, 1.506, 23.454], [5.594, 4.171, 12.402], [0.661, 5.002, 21.987], [9.752, 1.05, 17.679], [7.354, 8.505, 23.516], [2.099, 4.999, 23.517], [8.158, 3.193, 18.921], [1.118, 1.228, 15.434], [5.588, 1.495, 19.85], [1.274, 1.499, 17.362], [0.664, 8.5, 21.985], [4.496, 6.756, 21.51], [9.364, 8.713, 17.953], [2.426, 8.351, 16.135], [0.441, 1.553, 19.881], [7.61, 6.69, 16.141], [0.748, 6.826, 17.555], [8.271, 10.208, 16.751], [0.664, 1.5, 21.984], [7.355, 1.503, 23.515], [1.335, 10.211, 18.239], [7.151, 4.534, 16.234], [6.934, 4.539, 18.269], [4.231, 2.93, 19.254], [2.1, 8.502, 23.516], [1.531, 6.611, 13.908], [7.023, 6.754, 21.706], [1.777, 10.252, 21.699], [1.939, 5.143, 18.02], [0.525, 8.474, 19.88], [7.93, 10.365, 19.044], [9.793, 5.006, 23.461], [10.008, 3.244, 19.36], [9.794, 8.503, 23.456], [8.5, 6.752, 23.089], [4.494, 3.26, 21.51], [9.747, 6.755, 21.5], [7.352, 5.004, 23.518], [3.245, 3.25, 23.094], [8.501, 10.253, 23.086], [5.912, 1.504, 21.994], [9.75, 10.255, 21.5], [3.247, 10.25, 23.092], [2.849, 4.259, 19.47], [9.855, 7.019, 19.033], [0.687, 3.477, 17.668], [4.888, 6.919, 19.304], [3.246, 6.75, 23.094], [5.912, 8.505, 21.994], [5.941, 10.249, 18.96], [8.23, 6.153, 18.18], [0.213, 5.145, 19.672], [2.348, 8.537, 18.043], [5.927, 6.395, 14.885], [3.077, 3.162, 12.504], [0.69, 7.528, 15.346], [2.17, 6.978, 11.889], [1.709, 4.306, 14.35], [8.944, 0.838, 15.07], [4.9, 8.374, 15.874], [5.629, 6.313, 17.523], [6.358, 0.343, 17.091], [7.299, 8.615, 16.056], [4.77, 1.651, 16.216], [2.942, 6.789, 18.932], [5.018, 4.9, 15.9], [6.79, 5.89, 12.772], [8.647, 3.144, 15.027]]}, "structure_after_r2SCAN": {"cell_angstrom": [10.5, 10.5, 29.0], "elements": "O Si O O Si Si O O O O O Si O Si O Si O O Si O O O O Si Si O Si O Si O Si O O O Si Si O O Si O O O Si O Si O Si Si Si O O O Si Si O O O Si O O O O O O O Si O O O O O O O O O Hf Hf O O O O O O O O Hf O O O O O O O Hf O O O O O O Hf Hf O O O O Hf O Hf Hf O O O Hf Hf O O O O Hf O O O Hf O Hf O O O Hf Hf Hf O Hf O Hf O Hf Hf Hf Hf O O Hf O O Sn Na Na O Na O O O Na O Sn Na Na", "tags": "100000110010011000101101101111001010101110010001001100001110001000001010212211122222122112221212211112211111122111121221112122222222221111221111111111111111111", "positions_angstrom": [[8.279, 9.497, 9.902], [5.124, 1.172, 6.503], [5.323, 3.706, 8.841], [8.865, 1.651, 6.206], [7.66, 2.62, 6.725], [10.136, 1.412, 7.176], [10.157, 8.936, 12.038], [3.992, 0.419, 10.652], [8.237, 4.099, 6.473], [4.528, 6.225, 8.847], [9.752, 6.822, 15.093], [8.641, 9.618, 8.333], [7.549, 8.554, 5.482], [4.757, 3.176, 12.949], [4.816, 3.463, 14.557], [0.167, 6.698, 8.867], [8.772, 8.165, 7.631], [3.753, 8.69, 9.308], [2.973, 10.074, 9.72], [9.89, 0.076, 8.055], [9.694, 3.644, 10.731], [5.08, 1.52, 12.84], [0.75, 8.021, 8.071], [9.515, 7.474, 11.704], [10.777, 0.52, 14.493], [2.434, 0.303, 8.367], [7.133, 8.854, 10.854], [7.915, 7.801, 11.796], [2.335, 3.726, 11.19], [3.33, 4.527, 10.238], [5.025, 7.752, 8.892], [9.002, 6.321, 5.663], [6.246, 1.691, 10.498], [10.246, 2.674, 8.205], [0.403, 10.325, 11.516], [6.013, 2.256, 9.038], [0.71, 0.551, 12.91], [3.163, 4.462, 7.444], [10.474, 2.463, 9.915], [1.268, 4.86, 11.647], [6.249, 9.899, 11.7], [3.552, 1.296, 6.123], [1.809, 5.321, 7.142], [10.724, 9.52, 15.131], [9.44, 5.14, 6.691], [1.423, 5.681, 8.695], [2.34, 0.419, 6.757], [10.22, 4.479, 12.103], [8.935, 7.883, 6.023], [7.305, 10.165, 7.609], [1.705, 9.741, 10.688], [10.225, 3.681, 13.432], [4.047, 4.688, 8.836], [1.264, 8.144, 6.522], [5.156, 1.198, 8.141], [0.493, 4.634, 6.421], [6.162, 7.903, 9.998], [5.36, 0.75, 11.465], [10.173, 0.955, 10.545], [9.471, 5.82, 8.169], [0.996, 1.225, 6.351], [10.416, 8.448, 5.618], [9.461, 5.952, 12.274], [2.024, 6.709, 6.275], [6.22, 2.295, 6.013], [6.49, 9.203, 6.56], [7.465, 2.416, 8.329], [5.609, 8.139, 7.416], [10.281, 7.197, 10.299], [2.268, 9.375, 6.235], [1.572, 2.625, 10.268], [5.518, 10.246, 5.826], [4.994, 5.168, 23.18], [6.168, 5.23, 19.572], [7.478, 10.417, 21.413], [8.953, 3.418, 22.8], [10.361, 10.395, 19.043], [6.527, 8.533, 19.613], [3.571, 1.947, 17.781], [2.228, 3.414, 21.414], [4.996, 8.666, 23.177], [7.475, 3.418, 21.417], [10.201, 3.426, 21.212], [4.996, 1.667, 23.178], [3.413, 5.25, 16.166], [6.363, 5.168, 21.707], [4.954, 10.419, 21.22], [5.62, 3.717, 17.366], [4.657, 9.162, 18.055], [2.228, 6.914, 21.416], [2.554, 1.662, 23.228], [10.248, 1.669, 23.166], [5.648, 4.104, 12.079], [1.115, 5.165, 21.699], [10.147, 1.223, 17.426], [7.808, 8.668, 23.228], [2.553, 5.162, 23.229], [8.565, 3.377, 18.62], [1.455, 1.421, 15.194], [6.036, 1.679, 19.574], [1.668, 1.674, 17.121], [1.118, 8.663, 21.697], [4.95, 6.92, 21.222], [9.729, 8.857, 17.742], [2.823, 8.505, 15.9], [0.878, 1.727, 19.587], [7.978, 6.83, 15.817], [1.115, 6.982, 17.279], [8.628, 10.319, 16.536], [1.118, 1.664, 21.696], [7.809, 1.666, 23.227], [1.719, 10.374, 17.949], [7.496, 4.694, 15.948], [7.343, 4.722, 17.983], [4.647, 3.085, 18.994], [2.554, 8.665, 23.228], [1.81, 6.776, 13.663], [7.477, 6.917, 21.418], [2.231, 10.415, 21.411], [2.329, 5.318, 17.797], [0.971, 8.621, 19.582], [8.334, 10.535, 18.778], [10.247, 5.17, 23.173], [10.405, 3.406, 19.086], [10.248, 8.666, 23.168], [8.954, 6.916, 22.801], [4.948, 3.423, 21.222], [10.201, 6.918, 21.212], [7.806, 5.167, 23.23], [3.699, 3.413, 22.806], [8.955, 10.416, 22.798], [6.366, 1.667, 21.706], [10.204, 10.418, 21.212], [3.701, 10.413, 22.804], [3.311, 4.455, 19.206], [10.236, 7.171, 18.777], [1.099, 3.647, 17.408], [5.279, 7.084, 19.039], [3.7, 6.913, 22.806], [6.366, 8.668, 21.706], [6.34, 10.405, 18.732], [8.644, 6.314, 17.836], [0.636, 5.304, 19.401], [2.737, 8.704, 17.813], [6.24, 6.515, 14.587], [3.129, 3.209, 12.493], [1.07, 7.705, 15.147], [2.351, 6.958, 11.601], [1.854, 4.479, 14.26], [9.246, 0.955, 14.87], [5.261, 8.505, 15.642], [5.999, 6.479, 17.248], [6.713, 0.463, 16.856], [7.652, 8.746, 15.805], [5.132, 1.764, 15.986], [3.33, 6.956, 18.676], [5.356, 5.065, 15.677], [6.889, 5.782, 12.512], [8.852, 3.155, 14.992]]}, "run_times": ["melt and quench of 2 cells with the learned potential PET-MAD, 64 runs (159 atoms): 3,221 to 5,228 s each on 4 vCPUs (AMD EPYC, Intel Xeon).", "r²SCAN relaxation, 124 runs (159 atoms): 97 to 925 s each on 16 vCPUs (AMD EPYC, Intel Xeon).", "HSE06 single point, 4 runs (159 atoms): 355 to 766 s each on 16 vCPUs (AMD EPYC, Intel Xeon)."]}